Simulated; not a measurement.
{"formula": "MgCu2", "space_group": "Fd-3m", "property": "the elastic constants, and the bulk, shear and Young's moduli", "method": {"name": "small strains, starting from the crystal as relaxed in r²SCAN+D3", "program": "our DFT code", "run_in": "r²SCAN+D3", "as_run": ["The strained cells have a Gaussian smearing of 0.1 eV, on a k-mesh whose supercell is about 100 Å across.", "Our DFT code strained the relaxed crystal, in r²SCAN+D3."], "in_general": "The cell is strained slightly along each independent direction, its atoms are relaxed, and the elastic constants are read from the stresses, in the ground state's own method and magnetic order. The moduli are Hill's means for a dense polycrystal at 0 K. They say how a perfect crystal gives at first, and nothing of when it yields or breaks. Our DFT code, VASP or ABINIT gives the forces and stresses, and our own scripts fit the constants to them. Outside our DFT code they also relax the atoms, and they correct VASP's stress for its cutoff."}, "notes": ["Our DFT code strained the relaxed crystal, in r²SCAN+D3."], "structure": {"origin_choice": 2, "cell": {"a": 6.9}, "sites": [["Mg", "8a", 0.125, 0.125, 0.125], ["Cu", "16d", 0.5, 0.5, 0.5]], "relaxed_in": "r²SCAN+D3", "starting_structure": "a measured one from the Crystallography Open Database"}, "values": {"bulk_modulus_in_GPa": 111, "shear_modulus_in_GPa": 44, "Young's_modulus_in_GPa": 117}, "notes_on_the_results": {"notes": ["Elastic constants in GPa (atoms relaxed under strains of about 2%): C₁₁ = 157, C₁₂ = 87.8, C₄₄ = 52.6.", "A polycrystal, by Hill's mean: bulk modulus 111 GPa, shear modulus 44.4 GPa, Young's modulus 117 GPa, Poisson's ratio 0.32.", "The strained cells have a Gaussian smearing of 0.1 eV, on a k-mesh whose supercell is about 100 Å across. A Gaussian smearing of 0.1 eV, as here, can hide a softness that comes from flat bands at the Fermi level, and this calculation tests neither that width nor its k-mesh."]}, "run_times": {"this_calculation": ["Our DFT code, r²SCAN+D3 relaxation in a fixed cell for the elastic constants, 2 runs (6 atoms, 21×21×21 k-mesh): 2.2 min (2 steps) and 4.0 min (3 steps) on 16 vCPUs (Intel Xeon)."]}}